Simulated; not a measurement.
{"formula": "TiV2Mn3", "space_group": "P4/mmm", "property": "orbital make-up of the electronic states", "method": {"name": "r²SCAN, with Löwdin's projections of the states", "program": "our DFT code", "known_error": "In our tests on 61 crystals, our DFT code and VASP agreed within 0.05 eV on a centre and 1 point on a share nine times in ten, but another choice of orbitals often changes a share by 10 to 60% of itself, and typically moves a centre by 0.1 eV, or by 0.3 for an early metal's d and 0.7 for a metal's p."}, "notes": ["Our DFT code projects the states on free atoms' orbitals, made orthogonal by Löwdin's method, and our own script averages over energy, so counts and shares are approximate.", "A shell's centre is the mean energy of the middle 80% of its filled states, over all its element's atoms, and its marks are the means around their 10% and 90% points. Its count includes its share of the bonds, so a formally empty shell has one too.", "Energies are from the Fermi level, and states are counted down to −12 eV, or −17 for Ti 3d and V 3d. A shell may have gaps between its marks, so its centre is a mean and needn't be a level. Weight in a distant band can pull a mark far out, and the centre too.", "Densities of states are of both spins, and are converged to about 5%, except beside narrow peaks and in dips. Those at the Fermi level are averaged over about 0.1 eV, so beside a steep edge they take in its tail.", "The rest of the states lies in shells that aren't named, such as most elements' outer s, or in no orbital, as between the atoms. Most metals' empty p shells aren't projected on, so their neighbours' counts and shares take in part of that weight.", "The remaining notes are on the crystal's structure and ground state.", "r²SCAN can give a metal moments that are too large, or that the real one lacks, and can choose the wrong order.", "r²SCAN's large moments on V made several metals' volumes over 5% too large in our tests."], "values": {"filled_shells": {"Ti 3d": {"electrons_per_atom": 2.9, "centre_eV": -1.81, "lower_mark_eV": -3.5, "upper_mark_eV": -0.4}, "V 3d": {"electrons_per_atom": 3.9, "centre_eV": -2.0, "lower_mark_eV": -3.6, "upper_mark_eV": -0.7}, "Mn 3d": {"electrons_per_atom": 5.9, "centre_eV": -2.28, "lower_mark_eV": -3.6, "upper_mark_eV": -0.9}}, "states_at_the_fermi_level_per_eV_per_atom": 0.52, "mean_states_per_eV_per_atom_in_ranges_from_the_fermi_level": {"−1.5 to 0 eV": 1.03, "−0.3 to 0 eV": 0.59, "0 to 0.3 eV": 0.49, "0 to 1.5 eV": 0.81}, "shares_at_the_fermi_level_percent": {"Mn 3d": 44, "V 3d": 19, "Ti 3d": 18, "the rest": 19}, "states_at_the_fermi_level_per_eV_per_atom_of_its_element": {"Ti 3d": 0.56, "V 3d": 0.29, "Mn 3d": 0.46}}, "structure": {"cell": {"a": 2.971, "c": 9.04}, "sites": [["Ti", "1a", 0, 0, 0], ["V", "2g", 0, 0, 0.3336], ["Mn", "1d", 0.5, 0.5, 0.5], ["Mn", "2h", 0.5, 0.5, 0.1772]], "relaxed_in": "r²SCAN", "starting_structure": "a calculated one from the Open Quantum Materials Database"}, "ground_state": {"method": "r²SCAN", "program": "our DFT code", "energy_above_hull_meV_per_atom": 0, "magnetic_order": "ferrimagnetic"}, "notes_on_the_results": {"notes": ["Within 1.5 eV of the Fermi level the density of states, per eV and atom and averaged over about 0.1 eV, is highest (1.67) at the upper end of that range. Within 1.5 eV of the Fermi level it is lowest (0.49) at +0.10 eV."]}, "run_times": {"this_property": ["Our DFT code, r²SCAN single point with density of states (6 atoms, 576 k-points, 3,872-point k-mesh for the density of states, spin-polarised): 35 s on 16 vCPUs (AMD EPYC)."]}}